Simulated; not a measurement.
{"formula": "AlSiAsSe", "space_group": "P3m1", "property": "one free layer's structure and bands, and the energy to peel it off the crystal", "method": {"name": "r²SCAN+rVV10", "program": "dft", "known_error": "In our tests its exfoliation energies lay within the wide scatter of measurements for three crystals and 35% under the one measurement for a fourth, the gaps of 11 monolayers were on average a fifth narrower than tunnelling spectra give on a substrate (which itself narrows them), and the ionisation energies of three dichalcogenides were within 0.15 eV of the usual values on a substrate, so that with the narrow gaps their affinities came out 0.4 to 0.6 eV too large, while wide-gap BN's ionisation energy was 1.5 eV too small."}, "notes": ["A layer's two faces differ, and the crystal's layers all point one way, so the free layer's energy includes that of the field across it, which the crystal lacks.", "Here k is in the reciprocal vectors of the layer's cell.", "The layer is polar, so its ionisation energies and affinities are for its lower face and then its upper one, by the heights in its structure.", "The layer's values leave out spin–orbit coupling.", "The layer was relaxed with about 14 Å of vacuum between its images, keeping its symmetry, and wasn't tested for distortions or unstable vibrations. Its cell is converged to about 0.3% by its stress, with any steps made between relaxations in fixed cells.", "The space group and the ground state are the bulk crystal's, as are the sizes of the errors in the later notes, though their warnings about the method hold for the layer too.", "The remaining notes are on the crystal's structure and ground state.", "The gap in r²SCAN+rVV10 is typically 20 to 30% too narrow, by our tests."], "caution": "Some of these results are doubtful; see the notes after them.", "values": {"exfoliation_energy_meV_per_Å2": 15.4, "exfoliation_energy_meV_per_atom": 46, "exfoliation_energy_from_a_better_stacking_meV_per_Å2": 16.4, "layer_band_gap_eV": 2.29, "layer_gap_is_direct": false, "layer_least_direct_gap_eV": 2.67, "layer_valence_top_at": "a point near k = (0.11, 0.08)", "layer_conduction_bottom_at": "a point 0.8 of the way from Γ to M", "layer_ionisation_energy_eV": [5.37, 6.15], "layer_electron_affinity_eV": [3.08, 3.86], "layer_step_in_vacuum_level_eV": 0.77, "layer_magnetic_order": "none", "layer_thickness_between_outermost_nuclei_Å": 4.64, "layer_strain_when_freed_percent": -0.2, "layer_spacing_in_the_crystal_Å": 8.02, "shortest_contact_between_layers_Å": 4.01}, "structure": {"free_layer": {"layer_group_in_its_standard_setting": "p3m1", "cell": {"a": 3.712, "b": 3.712, "gamma": 120.0}, "columns": ["element", "x", "y", "height_Å"], "atoms": [["Al", 0.0, 0.0, -1.177], ["Si", 0.0, 0.0, 1.248], ["As", 0.6667, 0.3333, 2.319], ["Se", 0.3333, 0.6667, -2.319]], "relaxed_in": "r²SCAN+rVV10"}, "bulk_crystal": {"cell": {"a": 3.718, "c": 8.024}, "sites": [["Al", "1a", 0, 0, 0], ["Si", "1a", 0, 0, 0.3026], ["As", "1b", "1/3", "2/3", 0.4363], ["Se", "1c", "2/3", "1/3", 0.8591]], "relaxed_in": "r²SCAN+rVV10", "starting_structure": "a calculated one from the Alexandria database"}}, "ground_state": {"method": "r²SCAN+rVV10", "program": "dft", "energy_above_hull_meV_per_atom": 90, "magnetic_order": "none"}, "notes_on_the_results": {"notes": ["By an estimate from runs of rigid layers, the crystal would gain 1.0 meV/Å² by sliding its layers to another stacking.", "Where the edges lie is less sure than the gap, since other valleys may come close.", "The layer's gap in HSE06 isn't given, since that is set up only for a layer with a gap of its own whose two faces' vacuum levels differ by under 0.5 eV.", "The shortest contact between the crystal's layers is As–Se, which may be partly a chemical bond, unlike those in the van der Waals crystals of our tests."]}, "run_times": {"this_property": ["r²SCAN+rVV10 single point, 7 runs (4 atoms): from 5 s (36 k-points, cell with vacuum) to 10 s (144 k-points) on 4 vCPUs (AMD EPYC), summing to 48 s.", "r²SCAN+rVV10 relaxation in a fixed cell, 3 runs (4 atoms, 36 k-points, cell with vacuum): from 9 s (4 steps) to 10 s (5 steps) on 4 vCPUs (AMD EPYC), summing to 28 s.", "r²SCAN+rVV10 single point with band energies, 3 runs (4 atoms, 36 k-points, cell with vacuum): from 11 s (bands at 22 k-points) to 14 s (bands at 30 k-points) on 4 vCPUs (AMD EPYC), summing to 38 s.", "Together these used 7.6 vCPU-minutes."]}}